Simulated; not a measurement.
{"formula": "Ti6ON2", "space_group": "P-31m", "property": "relaxed structure and formation energy", "method": {"name": "r²SCAN", "program": "dft", "known_error": "On compounds other than oxides and halides in our tests, it missed measured formation enthalpies by 0.06 eV per atom and volumes by 1.6% on average. Its competing phases and elements may have used one too. Put on one zero, their energies agreed within 0.13 meV per atom in nine of ten, but about one magnetic run in fifty ended in another state."}, "notes": ["A learned potential took the relaxation's first steps, and DFT finished it. No distortion of lower symmetry was looked for, except any that an order of spins or orbitals brings, so the crystal may be unstable against one.", "The hull is built from a list of measured and predicted phases of these elements, in the same method. Most of those were relaxed by a learned potential and then loosely by DFT, which in a few left the potential's cell as it was.", "In our tests the cohesive energies of 22 transition metals missed by 0.4 eV per atom on average, and a compound carries its elements' errors in proportion.", "The states at the Fermi level are averaged over about 0.1 eV.", "The formation energy is relative to ω-Ti (lower in r²SCAN than its usual form), O₂ molecules and N₂ molecules.", "Our list of phases has no other structure of this formula, so none was compared."], "values": {"formation_energy_eV_per_atom": -1.619, "energy_above_hull_meV_per_atom": 15, "cohesive_energy_eV_per_atom": 6.12, "band_gap_eV": 0.0, "states_at_fermi_level_per_eV_per_atom": 0.67, "unenhanced_sommerfeld_coefficient_mJ_per_K2_per_mol_of_atoms": 1.59, "density_g_per_cm3": 4.99, "volume_Å3_per_atom": 12.26, "magnetic_order": "none", "dimensions_of_bonding": 3, "is_polar": false, "nearest_neighbours_Å": {"Ti–N": 2.09, "Ti–O": 2.12}, "neighbours": {"Ti": "2 N at 2.09 Å, 1 O at 2.12 Å and 12 Ti at 2.89 to 3.02 Å", "O": "6 Ti at 2.12 Å [OTi₆ octahedron]", "N": "6 Ti at 2.09 Å [NTi₆ octahedron]"}, "lowest_mixture_of_other_formulas": [{"formula": "Ti2N", "space_group": "P4_2/mnm", "share_of_atoms": 0.667, "formation_energy_eV_per_atom": -1.458, "structure_is_from": "the Materials Project"}, {"formula": "Ti2O", "space_group": "Pnnm", "share_of_atoms": 0.333, "formation_energy_eV_per_atom": -1.986, "structure_is_by_analogy": true}], "energy_above_that_mixture_meV_per_atom": 15}, "structure": {"cell": {"a": 5.171, "c": 4.762}, "sites": [["Ti", "6k", 0.3373, 0, 0.2528], ["O", "1a", 0, 0, 0], ["N", "2c", "1/3", "2/3", 0]], "relaxed_in": "r²SCAN", "before_relaxation": {"source": "a calculated one from the Alexandria database", "space_group": "P-31m", "cell": {"a": 5.198, "c": 4.782}, "sites": [["Ti", "6k", 0.3376, 0, 0.2515], ["O", "1a", 0, 0, 0], ["N", "2c", "1/3", "2/3", 0]]}}, "notes_on_the_results": {"notes": ["Through its 1 O and 2 N, Ti shares edges with 3 Ti, and corners with 9 Ti (Ti–N/O–Ti 90 to 180°).", "The relaxed crystal is itself among the listed phases, one from Alexandria.", "No lower state came from starting with parallel or opposed spins."]}, "run_times": {"relaxation_and_ground_state": ["The learned potential PET-MAD, first guess at the structure, which DFT may not use (9 atoms): 15 s on 4 vCPUs (AMD EPYC).", "r²SCAN single point, 11 runs: from 6 s (9 atoms, 96 k-points, spin-polarised) to 32 s (9 atoms, 324 k-points, spin-polarised, light settings) on 4 vCPUs, summing to 2.5 min.", "r²SCAN single point (9 atoms, 324 k-points, spin-polarised, light settings): 5 s on 16 vCPUs (AMD EPYC).", "r²SCAN relaxation (9 atoms, 392 k-points, 7 steps): 7 s on 4 vCPUs (AMD EPYC 9R45).", "r²SCAN single point with band energies (9 atoms, 8×8×8 k-mesh, bands at 266 k-points): 28 s on 4 vCPUs (AMD EPYC 7R43).", "Together these used 14 vCPU-minutes."]}}